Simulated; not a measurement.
{"material": "amorphous SiO₂/largely crystalline HfO₂ with an oxide layer of 75% Ge and 25% Nb", "family": "dipole layers between amorphous silica and largely crystalline hafnia", "design": {"dopant": "Nb", "codopant": "Ge", "share": 75}, "added_cations_1e14_per_cm2": {"Ge": 5.44, "Nb": 1.81}, "method": "Learned potentials made this structure. NEP89 quenched the two films, and PET-MAD relaxed them, and then, with every mass set to 25 u, melted the middle of the stack at 5000 K, held it at 3200 K for 4.5 ps, cooled it to 1400 K in 9 ps and then to 100 K, and relaxed it. r²SCAN at 500 eV (PAW, Γ point, dipole correction) then relaxed it for up to 12 steps, towards 0.12 eV/Å. Atoms tagged 0 stayed where the potentials put them, and those tagged 2 moved as one body. The undoped stacks' and crystalline oxides' values were calculated beforehand in the DFT code, with the same PAW files. A threshold shift is the vacuum step of a blank, which is the same stack with a layer of HfO₂, less this stack's.", "check_against_measurements": "This method missed its check: for six elements, differences between mean shifts were 0.32 V off, where 0.25 was allowed and predicting no change gives 0.44. That supports a large change's direction, and not its size. The other quantities are unchecked. No measured shift was compared for Ge. No measured shift was compared for Nb.", "limits": "There is no silicon channel, gate metal or fixed charge, and the layer was put at the interface by hand. The potentials have no explicit long-range electrostatics. PET-MAD's energies favour large dipoles more than r²SCAN's do, so it probably exaggerates differences between layers. The slab's free faces can set its gap. The melt's height is fixed by an assumed volume for each oxide, which the added thickness mostly repeats.", "note": "This is one small glass. Its step scatters from glass to glass by 0.6 to 1.2 V, depending on the layer, so only the mean of many is a prediction. A state's shares are as the DFT code divides it among the atoms, and another division would give other shares.", "zero_of_the_shifts": "The blank only adds HfO₂ to HfO₂, which should shift nothing, yet its vacuum step lies 0.26 ± 0.05 V from that of the stack with no layer, for an unknown cause. So the zero of these shifts is unsure by about that much, and those from the blank were mostly more negative than the measured ones. This layer's mean shift is negative from the blank and positive from the stack with no layer, so the calculation doesn't show which way it moves a threshold.", "threshold_shift_of_all_cells_V": {"mean": -0.084, "standard_error": 0.078, "cells": 128, "mean_from_the_stack_with_no_layer": 0.18}, "r2SCAN": {"vacuum_step_hafnia_less_silica_eV": -1.212, "slab_gap_eV": 3.134, "highest_filled_state_shares": {"Si": 0.0, "O": 0.95, "Hf": 0.05, "Ge": 0.0, "Nb": 0.0}, "lowest_empty_state_shares": {"Si": 0.02, "O": 0.33, "Hf": 0.02, "Ge": 0.01, "Nb": 0.62}, "threshold_shift_V": 0.591, "largest_force_left_eV_per_angstrom": 0.1, "dopants": {"Ge": {"effective_coordination_number": 4.14, "oxygen_bond_angstrom": 1.768, "share_of_its_oxygens_on_Si": 0.33, "share_of_its_oxygens_on_Hf": 0.43}, "Nb": {"effective_coordination_number": 4.5, "oxygen_bond_angstrom": 1.904, "share_of_its_oxygens_on_Si": 0.6, "share_of_its_oxygens_on_Hf": 0.4}}, "Si_O_Si_bridges": 41, "oxygens_on_one_Si": 14, "O_O_bonds": 0}, "structure_from_the_learned_potentials": {"cell_angstrom": [10.5, 10.5, 30.0], "elements": "Si O O Si Si O O O O Si O O O Si O Si O Si O O O O Si O Si Si Si Si O O Si O O O Si Si Si Si O O O O Si O O O Si O O O O O O O O Si O O O O O O O O O Si O Si O Si O Si O O O Hf O O Hf O Hf Hf Hf O O Hf Hf O Hf O O O Hf O Hf O O O O O Hf Hf O O Hf O Hf O O O O O O Hf Hf O O Hf O O O O O Hf O Hf O O O Hf O Hf O O O Hf Hf O O Hf O O O O Ge O O O Ge O O O O O Ge Ge Nb O O Nb O O O Ge O O O Ge O", "tags": "0111101011101010110111000111001100110100100001010011111111011110001000012122112121212112222112111121222122111121111221221211222222122112121121211111111111111111111111111", "positions_angstrom": [[6.169, 8.598, 8.819], [1.338, 10.341, 11.522], [9.482, 3.027, 10.166], [10.333, 9.957, 11.018], [8.203, 8.707, 12.535], [3.147, 6.063, 7.06], [1.697, 5.411, 11.659], [7.966, 6.501, 6.316], [5.518, 8.097, 10.21], [8.595, 1.879, 14.307], [8.264, 8.308, 14.139], [3.481, 0.656, 8.479], [8.06, 4.193, 11.946], [1.668, 5.991, 7.75], [4.839, 7.603, 12.75], [1.436, 3.488, 6.451], [3.867, 10.071, 12.432], [2.098, 9.225, 15.388], [7.749, 8.847, 9.01], [0.459, 5.982, 18.794], [4.835, 1.307, 10.495], [8.718, 1.885, 12.686], [9.06, 3.06, 6.796], [9.16, 4.525, 7.441], [2.323, 1.757, 8.667], [9.267, 3.137, 11.782], [6.439, 4.393, 12.098], [2.414, 6.53, 10.751], [2.502, 4.258, 5.437], [5.231, 5.897, 5.66], [8.894, 7.931, 9.72], [2.335, 7.989, 11.441], [0.892, 1.212, 9.189], [1.892, 6.64, 9.23], [5.194, 6.942, 11.3], [2.502, 4.307, 15.596], [6.396, 6.218, 6.804], [2.403, 9.364, 12.278], [6.425, 4.864, 7.741], [9.197, 1.808, 7.83], [9.268, 0.439, 14.737], [5.918, 7.503, 7.659], [6.14, 3.351, 7.164], [2.119, 2.193, 7.115], [5.834, 2.175, 8.233], [3.026, 2.921, 9.6], [3.899, 4.96, 6.087], [3.964, 6.094, 10.703], [10.445, 3.09, 5.856], [4.702, 3.563, 6.415], [9.56, 9.578, 12.389], [3.007, 3.047, 12.108], [5.973, 4.03, 13.589], [0.265, 3.427, 12.315], [6.376, 5.933, 11.623], [4.07, 2.735, 10.875], [5.396, 3.646, 11.084], [9.355, 0.532, 10.292], [7.493, 2.953, 6.281], [7.478, 5.255, 15.487], [8.339, 7.655, 11.267], [10.307, 8.699, 9.98], [7.174, 2.127, 15.006], [9.209, 6.753, 8.647], [0.376, 6.528, 6.829], [5.028, 0.92, 8.898], [4.591, 1.841, 15.854], [9.854, 1.72, 9.312], [5.696, 10.062, 8.398], [9.309, 6.097, 7.199], [1.32, 4.409, 7.81], [1.749, 4.037, 12.533], [7.368, 10.07, 22.745], [7.33, 5.931, 18.51], [2.114, 2.335, 24.51], [5.618, 3.706, 23.035], [3.556, 8.633, 18.951], [9.164, 3.393, 20.925], [3.87, 6.29, 24.138], [1.998, 8.67, 20.944], [2.118, 3.705, 23.037], [3.87, 7.294, 20.354], [9.117, 8.956, 23.038], [5.38, 0.791, 20.247], [5.62, 5.145, 24.561], [7.369, 2.022, 20.456], [0.377, 7.298, 20.448], [7.366, 7.544, 22.554], [0.37, 6.292, 24.138], [0.365, 7.544, 22.553], [9.118, 7.586, 24.511], [9.131, 0.902, 20.722], [2.019, 9.891, 19.271], [5.62, 10.395, 24.56], [0.288, 6.565, 16.814], [5.446, 9.541, 14.846], [9.517, 4.853, 17.135], [4.072, 4.457, 15.358], [2.115, 7.585, 24.513], [3.141, 0.953, 18.364], [2.117, 8.956, 23.039], [7.37, 6.291, 24.137], [3.862, 7.544, 22.554], [7.469, 3.449, 19.085], [0.368, 1.042, 24.135], [0.368, 10.069, 22.747], [0.372, 2.009, 20.451], [2.122, 6.137, 20.651], [5.395, 9.903, 17.573], [2.175, 0.249, 15.872], [0.364, 2.293, 22.551], [0.411, 3.445, 19.022], [2.127, 2.935, 16.42], [9.182, 4.565, 19.183], [7.366, 7.25, 20.432], [9.118, 10.394, 24.561], [3.861, 2.293, 22.552], [5.556, 4.576, 19.098], [0.37, 4.82, 22.748], [2.118, 10.394, 24.562], [7.405, 0.558, 19.026], [5.615, 2.336, 24.506], [2.152, 3.442, 20.876], [2.172, 4.706, 19.195], [2.121, 5.143, 24.563], [3.868, 1.042, 24.136], [9.115, 2.336, 24.507], [3.868, 4.82, 22.748], [5.616, 7.586, 24.509], [9.118, 3.707, 23.035], [2.15, 0.845, 20.72], [7.369, 1.043, 24.134], [3.867, 10.069, 22.748], [7.38, 8.608, 18.973], [3.826, 3.399, 18.902], [5.617, 8.957, 23.037], [3.788, 2.038, 20.382], [7.363, 2.296, 22.551], [5.572, 3.337, 20.841], [9.157, 9.959, 19.218], [9.119, 5.145, 24.561], [9.172, 8.661, 20.876], [7.369, 4.822, 22.745], [0.33, 0.605, 18.908], [6.017, 9.871, 19.252], [5.804, 7.213, 16.515], [5.911, 4.013, 17.141], [1.856, 4.334, 14.116], [4.985, 8.74, 16.349], [1.943, 5.43, 16.656], [9.083, 6.114, 20.511], [6.814, 9.569, 12.387], [10.277, 5.933, 14.956], [3.896, 5.855, 18.866], [9.168, 4.685, 15.398], [3.098, 1.516, 16.708], [5.669, 3.384, 15.438], [5.634, 8.719, 20.748], [0.39, 8.567, 18.835], [9.28, 9.251, 15.545], [3.274, 8.352, 16.075], [9.547, 3.104, 14.844], [0.638, 8.565, 15.922], [7.346, 6.48, 16.817], [8.826, 9.945, 17.105], [5.706, 6.123, 20.552], [8.818, 7.45, 16.665], [5.263, 9.251, 13.137], [1.926, 9.058, 13.804]]}, "structure_after_r2SCAN": {"cell_angstrom": [10.5, 10.5, 30.0], "elements": "Si O O Si Si O O O O Si O O O Si O Si O Si O O O O Si O Si Si Si Si O O Si O O O Si Si Si Si O O O O Si O O O Si O O O O O O O O Si O O O O O O O O O Si O Si O Si O Si O O O Hf O O Hf O Hf Hf Hf O O Hf Hf O Hf O O O Hf O Hf O O O O O Hf Hf O O Hf O Hf O O O O O O Hf Hf O O Hf O O O O O Hf O Hf O O O Hf O Hf O O O Hf Hf O O Hf O O O O Ge O O O Ge O O O O O Ge Ge Nb O O Nb O O O Ge O O O Ge O", "tags": "0111101011101010110111000111001100110100100001010011111111011110001000012122112121212112222112111121222122111121111221221211222222122112121121211111111111111111111111111", "positions_angstrom": [[6.169, 8.598, 8.819], [1.371, 10.34, 11.423], [9.454, 3.05, 10.102], [10.356, 9.952, 10.97], [8.22, 8.696, 12.462], [3.147, 6.063, 7.06], [1.669, 5.362, 11.621], [7.966, 6.501, 6.316], [5.495, 8.081, 10.19], [8.601, 1.828, 14.195], [8.228, 8.266, 14.046], [3.481, 0.656, 8.479], [8.114, 4.214, 11.924], [1.668, 5.991, 7.75], [4.884, 7.577, 12.72], [1.436, 3.488, 6.451], [3.904, 10.037, 12.292], [2.118, 9.186, 15.286], [7.749, 8.847, 9.01], [0.451, 5.833, 18.622], [4.844, 1.311, 10.488], [8.674, 1.851, 12.57], [9.06, 3.06, 6.796], [9.16, 4.525, 7.441], [2.323, 1.757, 8.667], [9.274, 3.111, 11.721], [6.482, 4.38, 11.998], [2.408, 6.494, 10.747], [2.502, 4.258, 5.437], [5.231, 5.897, 5.66], [8.906, 7.937, 9.694], [2.322, 7.948, 11.432], [0.892, 1.212, 9.189], [1.892, 6.64, 9.23], [5.199, 6.909, 11.269], [2.509, 4.227, 15.496], [6.396, 6.218, 6.804], [2.426, 9.364, 12.184], [6.425, 4.864, 7.741], [9.197, 1.808, 7.83], [9.302, 0.402, 14.611], [5.918, 7.503, 7.659], [6.14, 3.351, 7.164], [2.119, 2.193, 7.115], [5.834, 2.175, 8.233], [3.041, 2.932, 9.57], [3.899, 4.96, 6.087], [3.958, 6.052, 10.717], [10.445, 3.09, 5.856], [4.702, 3.563, 6.415], [9.604, 9.533, 12.342], [3.064, 3.052, 12.073], [5.977, 3.948, 13.451], [0.302, 3.302, 12.205], [6.411, 5.926, 11.554], [4.107, 2.754, 10.827], [5.444, 3.663, 10.955], [9.359, 0.537, 10.291], [7.493, 2.953, 6.281], [7.519, 5.239, 15.276], [8.374, 7.619, 11.229], [10.316, 8.716, 9.915], [7.179, 2.04, 14.896], [9.209, 6.753, 8.647], [0.376, 6.528, 6.829], [5.028, 0.92, 8.898], [4.607, 1.762, 15.731], [9.854, 1.72, 9.312], [5.696, 10.062, 8.398], [9.309, 6.097, 7.199], [1.32, 4.409, 7.81], [1.749, 3.973, 12.467], [7.374, 9.892, 22.53], [7.361, 5.836, 18.31], [2.121, 2.156, 24.295], [5.625, 3.527, 22.82], [3.562, 8.489, 18.736], [9.169, 3.235, 20.702], [3.876, 6.111, 23.923], [2.0, 8.508, 20.727], [2.124, 3.526, 22.822], [3.878, 7.144, 20.136], [9.124, 8.778, 22.823], [5.4, 0.648, 20.086], [5.627, 4.966, 24.346], [7.382, 1.896, 20.244], [0.384, 7.14, 20.246], [7.373, 7.366, 22.338], [0.376, 6.113, 23.923], [0.371, 7.365, 22.338], [9.124, 7.407, 24.296], [9.151, 0.753, 20.52], [2.027, 9.746, 19.081], [5.626, 10.216, 24.346], [0.311, 6.522, 16.686], [5.455, 9.56, 14.719], [9.54, 4.787, 16.935], [4.064, 4.363, 15.189], [2.121, 7.406, 24.298], [3.177, 0.851, 18.254], [2.123, 8.777, 22.824], [7.376, 6.112, 23.922], [3.869, 7.365, 22.339], [7.474, 3.324, 18.866], [0.374, 0.863, 23.92], [0.374, 9.89, 22.532], [0.392, 1.86, 20.233], [2.133, 5.979, 20.43], [5.384, 9.838, 17.414], [2.181, 0.179, 15.852], [0.37, 2.114, 22.336], [0.416, 3.303, 18.807], [2.154, 2.876, 16.362], [9.194, 4.428, 18.969], [7.385, 7.105, 20.213], [9.124, 10.216, 24.346], [3.868, 2.114, 22.337], [5.572, 4.453, 18.909], [0.376, 4.642, 22.533], [2.125, 10.215, 24.347], [7.415, 0.432, 18.841], [5.622, 2.157, 24.292], [2.164, 3.279, 20.645], [2.187, 4.563, 18.962], [2.127, 4.964, 24.348], [3.875, 0.863, 23.921], [9.122, 2.157, 24.292], [3.875, 4.641, 22.533], [5.622, 7.407, 24.294], [9.125, 3.528, 22.82], [2.156, 0.68, 20.545], [7.375, 0.864, 23.919], [3.874, 9.89, 22.533], [7.381, 8.486, 18.768], [3.866, 3.268, 18.69], [5.624, 8.778, 22.822], [3.797, 1.888, 20.175], [7.37, 2.117, 22.336], [5.588, 3.19, 20.638], [9.164, 9.828, 19.031], [9.126, 4.966, 24.346], [9.181, 8.5, 20.659], [7.375, 4.643, 22.53], [0.353, 0.453, 18.707], [6.028, 9.746, 19.072], [5.836, 7.163, 16.323], [5.944, 4.003, 16.937], [1.794, 4.225, 14.054], [5.008, 8.682, 16.18], [1.966, 5.363, 16.543], [9.088, 5.954, 20.322], [6.849, 9.578, 12.274], [10.325, 5.926, 14.805], [3.911, 5.722, 18.66], [9.203, 4.67, 15.196], [3.137, 1.459, 16.616], [5.675, 3.303, 15.28], [5.638, 8.569, 20.541], [0.401, 8.4, 18.608], [9.305, 9.202, 15.397], [3.308, 8.273, 15.879], [9.551, 3.069, 14.683], [0.665, 8.516, 15.785], [7.373, 6.424, 16.628], [8.82, 9.898, 16.935], [5.724, 5.984, 20.348], [8.845, 7.405, 16.526], [5.299, 9.244, 13.019], [1.934, 9.128, 13.705]]}, "run_times": ["melt and quench of 2 cells with the learned potential PET-MAD, 64 runs (169 atoms): 3,325 to 6,371 s each on 4 vCPUs (AMD EPYC, Intel Xeon).", "r²SCAN relaxation, 128 runs (169 atoms): 109 to 1,990 s each on 16 vCPUs (AMD EPYC, Intel Xeon).", "HSE06 single point, 4 runs (169 atoms): 419 to 728 s each on 16 vCPUs (AMD EPYC, Intel Xeon)."]}